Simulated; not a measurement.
{"formula": "AlCr3VS8", "space_group": "R3m", "property": "Bader charges", "method": {"name": "r²SCAN, with Bader's analysis of the density", "program": "our DFT code", "known_error": "In our tests on over 100 crystals, our DFT code's and VASP's mean charges of an element differed by 0.01 e in the median, and by about 0.3 e at most, in perchlorates, where our DFT code's match a calculation with all the electrons."}, "notes": ["Sites are numbered by element in the order of the structure's list, and are given only where an element's atoms differ by 0.05 e or more.", "A Bader charge is not an oxidation state: in a salt it's usually smaller, and in an alloy it also counts how the atoms share the space.", "Our own script averages the atoms' charges, and gives any maximum of the density on a bond between two like atoms of a non-metal or metalloid to those atoms.", "The remaining notes are on the crystal's structure and ground state.", "r²SCAN can choose the wrong magnetic order, or give one to a crystal that really has none."], "caution": "The crystal's structure or ground state is in some doubt; see the notes after the results.", "structure": {"cell": {"a": 6.978, "c": 16.875}, "sites": [["Al", "3a", 0, 0, 0], ["Cr", "9b", 0.1568, 0.8432, 0.4587], ["V", "3a", 0, 0, 0.6041], ["S", "3a", 0, 0, 0.3776], ["S", "3a", 0, 0, 0.8659], ["S", "9b", 0.1547, 0.8453, 0.7087], ["S", "9b", 0.1701, 0.8299, 0.2054]], "relaxed_in": "r²SCAN", "starting_structure": "a calculated one, made by putting other elements into a structure from the Materials Project or the Crystallography Open Database and relaxing it with the learned potential PET-OMat"}, "values": {"mean_charges_e": {"Al": 2.34, "Cr": 1.4, "V": 1.61, "S": -1.02}, "charges_of_unlike_sites_e": {"S1": -0.86, "S2": -1.21, "S3": -1.19, "S4": -0.83}, "mean_basin_volumes_Å3": {"Al": 5.5, "Cr": 9.5, "V": 9.1, "S": 24.3}}, "ground_state": {"method": "r²SCAN", "program": "our DFT code", "energy_above_hull_meV_per_atom": 6, "magnetic_order": "antiferromagnetic"}, "notes_on_the_results": {"notes": ["The remaining notes are on the crystal's structure and ground state.", "In its magnetic order, a distortion strains the crystal by up to 0.5% and shifts atoms by up to 0.03 Å, which is averaged out in the structure that is given.", "Without a U, the gap in r²SCAN of a compound with moments on an open d shell can be several times too narrow."]}, "run_times": {"this_property": ["Our DFT code, r²SCAN single point with Bader charges (26 atoms, 108 k-points, spin-polarised): 90 s on 16 vCPUs (AMD EPYC)."]}}